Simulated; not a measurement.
{"material": "amorphous SiO₂/largely crystalline HfO₂ with an oxide layer of 50% Al and 50% Ta", "family": "dipole layers between amorphous silica and largely crystalline hafnia", "design": {"dopant": "Ta", "codopant": "Al", "share": 50}, "added_cations_1e14_per_cm2": {"Al": 3.63, "Ta": 3.63}, "method": "Learned potentials made this structure. NEP89 quenched the two films, and PET-MAD relaxed them, and then, with every mass set to 25 u, melted the middle of the stack at 5000 K, held it at 3200 K for 4.5 ps, cooled it to 1400 K in 9 ps and then to 100 K, and relaxed it. r²SCAN at 500 eV (PAW, Γ point, dipole correction) then relaxed it for up to 12 steps, towards 0.12 eV/Å. Atoms tagged 0 stayed where the potentials put them, and those tagged 2 moved as one body. The undoped stacks' and crystalline oxides' values were calculated beforehand in the DFT code, with the same PAW files. A threshold shift is the vacuum step of a blank, which is the same stack with a layer of HfO₂, less this stack's.", "check_against_measurements": "This method missed its check: for six elements, differences between mean shifts were 0.32 V off, where 0.25 was allowed and predicting no change gives 0.44. That supports a large change's direction, and not its size. The other quantities are unchecked. Measured with Al alone, in other stacks: +40 mV for each 10¹⁴/cm² (Suarez-Segovia et al., IEEE Electron Device Letters), and +0.12 V for 0.56 nm of its oxide (Zheng et al., IEEE Transactions on Electron Devices, 2022).", "limits": "There is no silicon channel, gate metal or fixed charge, and the layer was put at the interface by hand. The potentials have no explicit long-range electrostatics. PET-MAD's energies favour large dipoles more than r²SCAN's do, so it probably exaggerates differences between layers. The slab's free faces can set its gap. The melt's height is fixed by an assumed volume for each oxide, which the added thickness mostly repeats.", "note": "This is one small glass. Its step scatters from glass to glass by 0.6 to 1.2 V, depending on the layer, so only the mean of many is a prediction. A state's shares are as the DFT code divides it among the atoms, and another division would give other shares.", "zero_of_the_shifts": "The blank only adds HfO₂ to HfO₂, which should shift nothing, yet its vacuum step lies 0.26 ± 0.05 V from that of the stack with no layer, for an unknown cause. So the zero of these shifts is unsure by about that much, and those from the blank were mostly more negative than the measured ones.", "threshold_shift_of_all_cells_V": {"mean": 0.101, "standard_error": 0.066, "cells": 125, "mean_from_the_stack_with_no_layer": 0.368}, "r2SCAN": {"vacuum_step_hafnia_less_silica_eV": -2.235, "slab_gap_eV": 4.058, "highest_filled_state_shares": {"Si": 0.03, "O": 0.96, "Hf": 0.0, "Ta": 0.01, "Al": 0.0}, "lowest_empty_state_shares": {"Si": 0.01, "O": 0.35, "Hf": 0.04, "Ta": 0.59, "Al": 0.02}, "threshold_shift_V": -0.167, "largest_force_left_eV_per_angstrom": 0.047, "dopants": {"Al": {"effective_coordination_number": 3.88, "oxygen_bond_angstrom": 1.747, "share_of_its_oxygens_on_Si": 0.33, "share_of_its_oxygens_on_Hf": 0.33}, "Ta": {"effective_coordination_number": 4.33, "oxygen_bond_angstrom": 1.884, "share_of_its_oxygens_on_Si": 0.39, "share_of_its_oxygens_on_Hf": 0.39}}, "Si_O_Si_bridges": 42, "oxygens_on_one_Si": 12, "O_O_bonds": 0}, "structure_from_the_learned_potentials": {"cell_angstrom": [10.5, 10.5, 29.0], "elements": "Si O O O O O Si Si Si O O Si O O O O Si O Si O O Si Si O O O Si O O Si O O Si Si O Si O Si O O Si Si Si O O O O O Si O O O O O O O O O Si O O O Si O Si O Si O O O Si O Hf Hf Hf O O O O O O O O O O O O Hf Hf Hf O O Hf Hf Hf O Hf Hf O Hf Hf O O O O O Hf O O O Hf Hf O Hf O O O Hf O Hf O O O O O O O O Hf O O O O O O Hf Hf Hf O Hf O O O O O O O Ta O Al O O O O O Ta O O Ta O Al Ta O O O O Al Al", "tags": "111000101110100101011000000101000111100011001001010100101011011010010101222211222112211111121122212121211122111121112212211112222212212122211122111111111111111111111111", "positions_angstrom": [[9.6, 5.495, 11.16], [9.065, 5.058, 9.702], [4.035, 0.23, 9.24], [1.648, 9.165, 5.513], [3.771, 7.743, 5.135], [7.476, 1.032, 5.776], [2.004, 4.524, 10.86], [8.667, 5.42, 8.189], [7.441, 4.152, 12.89], [10.331, 9.366, 11.932], [6.752, 2.858, 12.238], [5.131, 8.196, 5.922], [1.624, 0.792, 12.392], [7.151, 5.95, 8.069], [3.136, 3.356, 7.078], [7.61, 9.045, 11.456], [9.757, 3.975, 6.167], [8.896, 4.518, 12.26], [4.71, 3.02, 7.05], [3.128, 2.188, 13.971], [1.966, 4.307, 9.257], [0.182, 9.459, 6.129], [2.316, 7.725, 5.831], [6.136, 0.165, 7.798], [9.752, 8.157, 5.792], [8.655, 4.036, 7.355], [6.038, 0.501, 6.238], [2.163, 9.58, 10.655], [9.465, 2.635, 5.362], [4.194, 5.148, 15.732], [4.958, 1.707, 6.112], [1.26, 6.576, 5.412], [10.224, 6.617, 5.977], [3.699, 9.47, 10.222], [3.44, 5.198, 11.277], [5.763, 1.625, 11.885], [8.927, 8.211, 13.644], [5.891, 5.716, 7.08], [1.317, 1.88, 8.38], [0.708, 3.971, 6.884], [5.408, 1.105, 8.996], [2.728, 2.006, 12.452], [0.189, 0.71, 8.539], [9.818, 6.382, 7.548], [5.601, 7.174, 11.271], [0.458, 9.828, 7.705], [9.933, 0.17, 5.413], [6.253, 1.169, 10.383], [9.016, 1.282, 6.129], [1.906, 3.165, 11.692], [6.062, 6.858, 5.906], [0.036, 0.55, 10.116], [9.345, 1.273, 7.75], [4.539, 5.926, 7.972], [3.667, 7.92, 9.713], [2.402, 7.455, 7.441], [9.234, 7.042, 11.309], [9.585, 5.311, 5.239], [0.91, 10.344, 11.291], [0.716, 5.404, 11.262], [4.741, 8.423, 7.493], [4.859, 9.568, 11.365], [9.028, 8.438, 12.076], [5.104, 2.772, 8.595], [6.086, 8.603, 11.847], [5.697, 9.625, 5.416], [1.774, 3.389, 7.949], [3.204, 6.498, 16.043], [5.662, 4.224, 6.48], [7.676, 3.92, 14.548], [3.788, 7.325, 8.248], [6.442, 5.364, 12.692], [4.287, 4.577, 23.425], [7.787, 9.829, 23.443], [6.037, 1.912, 22.328], [7.787, 0.797, 22.051], [2.525, 7.368, 20.061], [4.091, 9.329, 15.216], [6.039, 8.535, 23.812], [4.288, 3.324, 21.84], [7.791, 8.578, 21.858], [7.735, 7.35, 18.348], [1.232, 4.701, 18.18], [6.035, 5.724, 23.858], [6.034, 0.478, 23.864], [6.058, 9.939, 19.977], [6.132, 4.671, 19.997], [2.569, 6.408, 18.19], [4.336, 8.83, 19.744], [5.904, 6.144, 18.64], [5.988, 7.421, 20.225], [4.287, 0.796, 22.043], [9.432, 6.207, 18.588], [0.561, 3.218, 19.605], [4.287, 9.831, 23.44], [0.787, 0.798, 22.044], [0.787, 4.578, 23.431], [7.809, 3.481, 19.657], [4.29, 8.576, 21.857], [5.996, 0.848, 18.36], [7.786, 4.576, 23.429], [0.819, 1.406, 18.657], [2.537, 0.481, 23.861], [7.119, 9.507, 15.54], [7.541, 2.194, 18.12], [0.65, 7.259, 18.23], [2.539, 7.167, 22.337], [9.534, 3.285, 23.804], [9.372, 2.106, 20.19], [0.902, 3.357, 15.417], [4.442, 3.442, 19.814], [0.84, 8.77, 19.725], [9.54, 8.537, 23.814], [7.818, 8.893, 19.689], [9.521, 4.721, 19.91], [9.8, 3.066, 17.842], [7.788, 6.052, 22.045], [9.536, 1.915, 22.332], [4.377, 7.485, 18.193], [9.539, 7.168, 22.338], [2.539, 5.725, 23.858], [2.554, 10.0, 20.102], [9.691, 9.924, 19.529], [9.559, 7.487, 20.217], [2.541, 2.492, 20.133], [2.538, 3.285, 23.796], [0.783, 3.325, 21.846], [9.538, 0.48, 23.865], [2.537, 1.914, 22.327], [7.787, 3.325, 21.843], [5.639, 5.292, 16.572], [9.537, 5.725, 23.858], [0.789, 6.05, 22.044], [4.321, 2.173, 18.325], [0.788, 8.575, 21.857], [9.287, 1.018, 18.161], [0.787, 9.832, 23.439], [6.038, 7.167, 22.337], [6.036, 3.283, 23.797], [2.75, 0.89, 18.583], [3.924, 5.111, 18.867], [7.44, 6.679, 15.332], [4.289, 6.05, 22.04], [2.537, 8.537, 23.811], [4.449, 5.075, 14.163], [7.628, 4.914, 18.031], [5.656, 1.097, 16.274], [7.651, 5.067, 16.03], [4.306, 10.135, 18.19], [3.103, 7.932, 14.827], [9.993, 0.213, 16.381], [4.166, 1.895, 11.675], [7.69, 10.193, 18.114], [6.082, 2.14, 20.187], [1.513, 8.694, 15.031], [4.611, 6.052, 12.466], [2.387, 1.123, 16.375], [3.462, 3.866, 16.291], [1.218, 10.133, 16.155], [6.067, 8.425, 13.469], [2.48, 2.706, 15.462], [5.615, 10.378, 14.929], [1.643, 9.504, 17.818], [5.93, 0.682, 13.209], [3.487, 7.318, 13.247], [9.535, 5.406, 16.498], [0.219, 4.077, 16.76], [7.482, 8.188, 14.501]]}, "structure_after_r2SCAN": {"cell_angstrom": [10.5, 10.5, 29.0], "elements": "Si O O O O O Si Si Si O O Si O O O O Si O Si O O Si Si O O O Si O O Si O O Si Si O Si O Si O O Si Si Si O O O O O Si O O O O O O O O O Si O O O Si O Si O Si O O O Si O Hf Hf Hf O O O O O O O O O O O O Hf Hf Hf O O Hf Hf Hf O Hf Hf O Hf Hf O O O O O Hf O O O Hf Hf O Hf O O O Hf O Hf O O O O O O O O Hf O O O O O O Hf Hf Hf O Hf O O O O O O O Ta O Al O O O O O Ta O O Ta O Al Ta O O O O Al Al", "tags": "111000101110100101011000000101000111100011001001010100101011011010010101222211222112211111121122212121211122111121112212211112222212212122211122111111111111111111111111", "positions_angstrom": [[9.444, 5.485, 11.204], [8.999, 5.058, 9.718], [3.997, 0.225, 9.226], [1.648, 9.165, 5.513], [3.771, 7.743, 5.135], [7.476, 1.032, 5.776], [1.844, 4.496, 10.888], [8.667, 5.42, 8.189], [7.232, 4.191, 12.97], [10.208, 9.333, 11.912], [6.552, 2.914, 12.278], [5.131, 8.196, 5.922], [1.497, 0.733, 12.42], [7.151, 5.95, 8.069], [3.136, 3.356, 7.078], [7.465, 9.035, 11.508], [9.757, 3.975, 6.167], [8.669, 4.56, 12.306], [4.71, 3.02, 7.05], [2.844, 2.192, 14.05], [1.893, 4.296, 9.283], [0.182, 9.459, 6.129], [2.316, 7.725, 5.831], [6.136, 0.165, 7.798], [9.752, 8.157, 5.792], [8.655, 4.036, 7.355], [6.038, 0.501, 6.238], [2.078, 9.576, 10.631], [9.465, 2.635, 5.362], [3.842, 5.15, 15.777], [4.958, 1.707, 6.112], [1.26, 6.576, 5.412], [10.224, 6.617, 5.977], [3.623, 9.48, 10.215], [3.248, 5.21, 11.338], [5.598, 1.647, 11.94], [8.771, 8.246, 13.697], [5.891, 5.716, 7.08], [1.317, 1.88, 8.38], [0.708, 3.971, 6.884], [5.378, 1.102, 9.002], [2.546, 1.988, 12.507], [0.189, 0.71, 8.539], [9.818, 6.382, 7.548], [5.438, 7.175, 11.384], [0.458, 9.828, 7.705], [9.933, 0.17, 5.413], [6.124, 1.179, 10.451], [9.016, 1.282, 6.129], [1.736, 3.129, 11.709], [6.062, 6.858, 5.906], [-0.02, 0.549, 10.111], [9.345, 1.273, 7.75], [4.539, 5.926, 7.972], [3.642, 7.932, 9.708], [2.402, 7.455, 7.441], [9.081, 7.03, 11.371], [9.585, 5.311, 5.239], [0.81, 10.304, 11.288], [0.555, 5.359, 11.323], [4.741, 8.423, 7.493], [4.732, 9.588, 11.408], [8.889, 8.435, 12.118], [5.104, 2.772, 8.595], [5.939, 8.613, 11.911], [5.697, 9.625, 5.416], [1.774, 3.389, 7.949], [2.86, 6.498, 16.09], [5.662, 4.224, 6.48], [7.45, 3.937, 14.63], [3.788, 7.325, 8.248], [6.214, 5.403, 12.88], [3.845, 4.575, 23.514], [7.345, 9.828, 23.532], [5.595, 1.911, 22.417], [7.345, 0.796, 22.14], [2.1, 7.346, 20.142], [3.91, 9.277, 15.298], [5.597, 8.533, 23.901], [3.846, 3.322, 21.929], [7.349, 8.577, 21.947], [7.316, 7.342, 18.445], [0.844, 4.665, 18.278], [5.593, 5.722, 23.947], [5.592, 0.477, 23.953], [5.632, 9.924, 20.069], [5.712, 4.663, 20.061], [2.165, 6.401, 18.25], [3.904, 8.818, 19.832], [5.491, 6.142, 18.713], [5.551, 7.406, 20.312], [3.845, 0.795, 22.132], [9.016, 6.192, 18.679], [0.139, 3.196, 19.686], [3.845, 9.829, 23.529], [0.345, 0.796, 22.133], [0.345, 4.577, 23.52], [7.381, 3.469, 19.738], [3.848, 8.575, 21.946], [5.579, 0.831, 18.444], [7.344, 4.575, 23.518], [0.395, 1.368, 18.781], [2.095, 0.479, 23.95], [6.934, 9.558, 15.61], [7.132, 2.18, 18.216], [0.239, 7.236, 18.315], [2.097, 7.165, 22.426], [9.092, 3.283, 23.893], [8.938, 2.099, 20.272], [0.57, 3.358, 15.498], [4.015, 3.44, 19.895], [0.422, 8.756, 19.806], [9.098, 8.536, 23.903], [7.396, 8.88, 19.78], [9.103, 4.7, 19.986], [9.419, 3.026, 17.895], [7.346, 6.051, 22.134], [9.094, 1.914, 22.421], [3.955, 7.487, 18.273], [9.097, 7.166, 22.428], [2.097, 5.724, 23.947], [2.118, 9.987, 20.193], [9.272, 9.902, 19.615], [9.131, 7.471, 20.308], [2.118, 2.49, 20.226], [2.096, 3.284, 23.885], [0.341, 3.323, 21.935], [9.096, 0.478, 23.954], [2.095, 1.912, 22.416], [7.345, 3.323, 21.932], [5.286, 5.346, 16.607], [9.095, 5.724, 23.947], [0.347, 6.048, 22.133], [3.903, 2.171, 18.407], [0.346, 8.574, 21.946], [8.879, 0.992, 18.227], [0.345, 9.83, 23.528], [5.596, 7.166, 22.426], [5.594, 3.281, 23.886], [2.33, 0.884, 18.674], [3.517, 5.108, 18.933], [7.191, 6.734, 15.412], [3.847, 6.048, 22.129], [2.095, 8.536, 23.9], [4.115, 5.052, 14.214], [7.232, 4.908, 18.102], [5.321, 1.043, 16.362], [7.298, 5.1, 16.092], [3.879, 10.13, 18.294], [2.844, 7.951, 14.903], [9.614, 0.186, 16.464], [3.997, 1.905, 11.754], [7.272, 10.174, 18.215], [5.646, 2.139, 20.279], [1.263, 8.724, 15.095], [4.39, 6.067, 12.55], [1.998, 1.13, 16.47], [3.128, 3.867, 16.357], [0.849, 10.128, 16.231], [5.918, 8.507, 13.539], [2.147, 2.701, 15.526], [5.399, 10.362, 14.977], [1.241, 9.486, 17.9], [5.748, 0.738, 13.292], [3.3, 7.36, 13.325], [9.174, 5.394, 16.612], [-0.152, 4.052, 16.836], [7.328, 8.242, 14.571]]}, "run_times": ["melt and quench of 2 cells with the learned potential PET-MAD, 64 runs (168 atoms): 2,241 to 5,120 s each on 4 vCPUs (AMD EPYC, Intel Xeon).", "r²SCAN relaxation, 128 runs (168 atoms): 85 to 1,260 s each on 16 vCPUs (AMD EPYC, Intel Xeon).", "HSE06 single point, 3 runs (168 atoms): 426 to 1,190 s each on 16 vCPUs (AMD EPYC, Intel Xeon)."]}